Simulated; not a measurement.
{"formula": "K2Li2PuS4", "space_group": "C2/m", "property": "relaxed structure and formation energy", "method": {"name": "r²SCAN", "program": "dft", "known_error": "On compounds of Pa to Cm in our tests, with or without rVV10, it missed over 50 measured formation enthalpies by 0.07 to 0.08 eV per atom and 147 volumes by 2.2% on average."}, "notes": ["A learned potential took the relaxation's first steps, and DFT finished it. No distortion of lower symmetry was looked for, except any that an order of spins or orbitals brings, so the crystal may be unstable against one.", "The values with spin–orbit coupling rest on a further run, with no atom moved and the spins started along c. All the others leave it out. With Pa to Cm we haven't tested the coupling's effect on the formation energy against measurement, and it can differ much between functionals and between programs.", "The hull is built from a list of measured and predicted phases of these elements, in the same method. Most of those were relaxed by a learned potential and then loosely by DFT, which in a few left the potential's cell as it was.", "In our tests the cohesive energies of Th to Cm missed by up to 1 eV per atom.", "The density takes Pu's mass number as 244.", "A label such as S1 counts that element's sites, in the structure's order.", "Our list of phases has no other structure of this formula, so none was compared.", "A partly filled 5f shell has several states in r²SCAN, and a calculation can end in one that is up to 0.1 eV per atom above the lowest, with another gap and another ranking of the magnetic orders.", "The moments on plutonium are the spins alone, without the orbital moment, which opposes the spin and is usually as large or larger. The real moments on plutonium, and their order, may be quite different, or they may vanish. With five 5f electrons plutonium's real moment is about 1 μB at most, and with six it is zero, so a larger spin here doesn't mean a larger real moment.", "Plutonium has no stable isotope, so this crystal is radioactive.", "With spin–orbit coupling a gap in r²SCAN is usually too narrow, so it needn't be nearer the real one than the gap without.", "r²SCAN can choose the wrong magnetic order, or give one to a crystal that really has none."], "values": {"formation_energy_eV_per_atom": -1.662, "energy_above_hull_meV_per_atom": 3, "cohesive_energy_eV_per_atom": 3.87, "band_gap_eV": 0.98, "gap_is_direct": false, "least_direct_gap_eV": 1.05, "density_g_per_cm3": 3.69, "volume_Å3_per_atom": 23.2, "magnetic_order": "antiferromagnetic", "kind_of_order_is_decided_in_this_method": true, "net_moment_μB_per_formula_unit": 0.0, "formation_energy_with_spin_orbit_eV_per_atom": -1.672, "band_gap_with_spin_orbit_eV": 0.86, "dimensions_of_bonding": 3, "is_polar": false, "nearest_neighbours_Å": {"Li–S": 2.41, "Pu–S": 2.7, "K–S": 3.28}, "neighbours": {"K": "7 S at 3.28 to 3.41 Å", "Li": "4 S (3 at 2.41 and 1 at 2.47 Å) [LiS₄ tetrahedron, angles 104 to 115°]", "Pu": "6 S (2 at 2.70 and 4 at 2.73 Å) [PuS₆ octahedron, angles 83 to 97°]", "S1": "3 Li (2 at 2.41 and 1 at 2.47 Å), 1 Pu at 2.70 Å and 3 K (2 at 3.28 and 1 at 3.31 Å)", "S2": "1 Li at 2.41 Å, 2 Pu at 2.73 Å and 4 K (2 at 3.39 and 2 at 3.41 Å)"}, "shortest_distances_of_other_pairs_Å": {"Li–Li": 2.81, "Li–Pu": 3.39, "K–Li": 3.47, "K–K": 3.83, "K–Pu": 3.96}, "lowest_mixture_of_other_formulas": [{"formula": "K2PuS3", "space_group": "C2/m", "share_of_atoms": 0.667, "formation_energy_eV_per_atom": -1.741, "structure_is_from": "Alexandria"}, {"formula": "Li2S", "space_group": "Fm-3m", "share_of_atoms": 0.333, "formation_energy_eV_per_atom": -1.511, "structure_is_from": "the Materials Project"}], "energy_above_that_mixture_meV_per_atom": 3}, "structure": {"cell": {"a": 14.696, "b": 4.075, "c": 7.438, "beta": 110.31}, "sites": [["K", "4i", 0.1379, 0, 0.5618], ["Li", "4i", 0.3179, 0, 0.012], ["Pu", "2a", 0, 0, 0], ["S", "4i", 0.1949, 0, 0.1692], ["S", "4i", 0.4833, 0, 0.2305]], "relaxed_in": "r²SCAN", "before_relaxation": {"source": "a calculated one from the Alexandria database", "space_group": "C2/m", "cell": {"a": 14.724, "b": 4.092, "c": 7.467, "beta": 110.1}, "sites": [["K", "4i", 0.1386, 0, 0.5622], ["Li", "4i", 0.3176, 0, 0.0089], ["Pu", "2a", 0, 0, 0], ["S", "4i", 0.1947, 0, 0.1689], ["S", "4i", 0.4835, 0, 0.2265]]}}, "notes_on_the_results": {"notes": ["Through its 4 S, Li shares edges with 2 Li and 2 Pu, and corners with 2 Li (Li–S–Li 115°) and 1 Pu. Through its 6 S, Pu shares edges with 4 Li and 2 Pu, and corners with 2 Li. That count leaves out K.", "The formation energy is relative to bcc K, bcc Li, distorted δ-Pu (not its usual form, antiferromagnetic in r²SCAN, unlike the real metal) and orthorhombic S₈.", "Its gap is called direct or indirect in the zone of the magnetic cell, which is twice as large as the crystal's primitive cell and folds its bands. r²SCAN puts the filled 5f levels of plutonium too high and the empty ones too low, so the real gap may be much wider than r²SCAN's."]}, "run_times": {"relaxation_and_ground_state": ["The learned potential PET-OMat, first guess at the structure, which DFT may not use (9 atoms): 9 s on 4 vCPUs (AMD EPYC).", "r²SCAN single point, 2 runs (9 atoms, spin-polarised): 52 s (96 k-points, light settings) and 55 s (48 k-points) on 4 vCPUs (Intel Xeon).", "r²SCAN single point, 8 runs (spin-polarised): from 11 s (18 atoms, 48 k-points, light settings) to 50 s (9 atoms, 192 k-points) on 16 vCPUs, summing to 3.9 min.", "r²SCAN relaxation, 3 runs (spin-polarised): from 74 s (9 atoms, 200 k-points, 2 steps) to 2.5 min (18 atoms, 60 k-points, 5 steps) on 16 vCPUs (Intel Xeon), summing to 5.0 min.", "r²SCAN single point with band energies, 3 runs (18 atoms, spin-polarised): from 53 s (36 k-points, bands at 13 k-points) to 93 s (120 k-points, bands at 196 k-points) on 16 vCPUs, summing to 3.4 min.", "r²SCAN+SOC single point with band energies, 2 runs (18 atoms, 36 k-points): 22 min (with a search for the band edges over many further k-points) and 24 min (bands at 13 k-points) on 16 vCPUs.", "Together these used 16 vCPU-hours."]}}